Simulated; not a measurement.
{"formula": "Cs3CaMg2Br9", "space_group": "P-3m1", "property": "band gap", "method": {"name": "HSE06, without phonons or spin–orbit coupling, but for the values that name the coupling", "program": "dft"}, "notes": ["The change that spin–orbit coupling makes to the gap is from HSE06 made self-consistent with it."], "structure": {"cell": {"a": 7.694, "c": 9.437}, "sites": [["Cs", "1a", 0, 0, 0], ["Cs", "2d", "1/3", "2/3", 0.3318], ["Ca", "1b", 0, 0, 0.5], ["Mg", "2d", "1/3", "2/3", 0.8401], ["Br", "3e", 0.5, 0, 0], ["Br", "6i", 0.1723, 0.8277, 0.6752]], "relaxed_in": "r²SCAN+rVV10", "starting_structure": "a calculated one from the Alexandria database"}, "values": {"band_gap_eV": 4.74, "gap_type": "indirect", "valence_top_at": "A", "conduction_bottom_at": "Γ", "least_direct_gap_eV": 4.9, "least_direct_gap_at": "Γ", "band_gap_with_spin_orbit_eV": 4.63, "least_direct_gap_with_spin_orbit_eV": 4.83}, "ground_state": {"method": "r²SCAN+rVV10", "program": "dft", "energy_above_hull_meV_per_atom": 16, "band_gap_eV": 4.32, "magnetic_order": "none"}, "notes_on_the_results": {"on_the_method": {"known_error": "In our tests on ten ionic halides to which it gave 4 to 6 eV, HSE06 was 1.1 to 2.6 eV narrower than the measured band gap."}}, "run_times": {"this_property": ["HSE06 single point with band energies, 2 runs (15 atoms): 11 s (18 k-points, bands at 2 k-points) and 30 s (9 k-points, bands at 4 k-points) on 16 vCPUs.", "r²SCAN+SOC single point with band energies (15 atoms, 18 k-points, with a search for the band edges over many further k-points): 6 s on 16 vCPUs (AMD EPYC).", "HSE06+SOC single point with band energies (15 atoms, 9 k-points, bands at 1 k-point): 33 s on 16 vCPUs (AMD EPYC).", "r²SCAN single point, 2 runs (15 atoms): 10 s (18 k-points) and 22 s (100 k-points) on 4 vCPUs (Intel Xeon).", "r²SCAN single point with band energies, 2 runs (15 atoms, 18 k-points): 17 s (bands at 6 k-points) and 29 s (bands at 24 k-points) on 4 vCPUs (Intel Xeon).", "Together these used 27 vCPU-minutes."]}}